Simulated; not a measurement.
{"formula": "RaBPO5", "space_group": "P3_221", "property": "electric field gradients and quadrupole couplings", "method": {"name": "r²SCAN", "program": "dft", "known_error": "In our tests on 74 crystals, 83 quadrupole couplings of various elements lay typically 10% from the measured ones, and within 25% four times in five, though small ones can be far off."}, "notes": ["The gradients are for atoms at rest. Vzz is the tensor's principal value of largest size. A coupling is the size of eQVzz/h, for the isotope's tabulated quadrupole moment Q (Stone, IAEA, INDC(NDS)-0833, 2021). A site's number counts its element's sites in the structure's order.", "We haven't compared a gradient at Ra with measurement, so the known error doesn't cover it.", "The values leave out spin–orbit coupling.", "The remaining notes are on the crystal's structure and ground state.", "Nearly all the compounds of Ra from which the hull is built are copies of like elements' compounds, so a missing competing phase is likelier than usual.", "The gap in r²SCAN is typically 20 to 30% too narrow, by our tests."], "caution": "Some of these results are doubtful; see the notes after them.", "structure": {"cell": {"a": 7.271, "c": 7.092}, "sites": [["Ra", "3a", 0.3961, 0, "2/3"], ["B", "3a", 0.91, 0, "2/3"], ["P", "3b", 0.3813, 0, "1/6"], ["O", "3b", 0.9609, 0, "1/6"], ["O", "6c", 0.1336, 0.3137, 0.9643], ["O", "6c", 0.1462, 0.5621, 0.7075]], "relaxed_in": "r²SCAN", "starting_structure": "a guess, made by putting other elements into another crystal's structure, with its cell estimated from like compounds, by learned potentials and a fit to DFT's volumes"}, "values": {"sites": {"Ra": {"Vzz_1e21_V_per_m2": -23.3, "asymmetry": 0.13}, "B": {"Vzz_1e21_V_per_m2": -0.85, "asymmetry": 0.62, "Vzz_axis": "along c", "isotope": "11B", "quadrupole_coupling_size_MHz": 0.838, "highest_NQR_line_MHz": 0.445}, "P": {"Vzz_1e21_V_per_m2": 5.46, "asymmetry": 0.96}, "O1": {"Vzz_1e21_V_per_m2": 10.5, "asymmetry": 0.41, "isotope": "17O", "quadrupole_coupling_size_MHz": 6.47, "highest_NQR_line_MHz": 1.88}, "O2": {"Vzz_1e21_V_per_m2": 10.7, "asymmetry": 0.59, "isotope": "17O", "quadrupole_coupling_size_MHz": 6.62, "highest_NQR_line_MHz": 1.87}, "O3": {"Vzz_1e21_V_per_m2": 7.95, "asymmetry": 0.28, "isotope": "17O", "quadrupole_coupling_size_MHz": 4.92, "highest_NQR_line_MHz": 1.45}}}, "ground_state": {"method": "r²SCAN", "program": "dft", "energy_above_hull_meV_per_atom": 0, "magnetic_order": "none"}, "notes_on_the_results": {"notes": ["By Löwdin's projections, B's p orbital along the axis of Vzz holds 0.61 electrons, and the two across it 0.57 each on average. These counts move charge from anions to cations, so they compare only between sites with like neighbours, and to about 0.03 electron. In our tests an imbalance of under 0.2 electron followed the gradient poorly.", "Where the asymmetry is near 1, Vzz's sign and axis say little."]}, "run_times": {"this_property": ["r²SCAN single point with electric field gradients (24 atoms, 150 k-points): 36 s on 4 vCPUs (Intel Xeon).", "r²SCAN single point (24 atoms, 150 k-points): 49 s on 4 vCPUs (Intel Xeon).", "Together these used 5.7 vCPU-minutes."]}}